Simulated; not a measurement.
{"formula": "Zn4P6ON12", "space_group": "I-43m", "property": "point defect", "of": {"defect": "interstitial N"}, "method": {"name": "r²SCAN supercell at one k-point, searched from several starting structures in PBEsol, corrected for its size, and set against HSE06's band edges", "program": "VASP 6.6.1, with our DFT code for the band edges and the permittivity, and pydefect 0.10.1 for the correction", "known_error": "This sort of defect wasn't checked systematically, but donors' levels deeper than 0.1 eV were 0.4 eV from measured ones on average, and anion vacancies' 0.6 eV; formation energies were 0.5 eV off for Schottky and Frenkel pairs, nearly all in halides, and a like calculation of neutral oxygen vacancies was 0.8 eV off."}, "notes": ["The remaining notes are on the crystal's structure and ground state.", "The gap in r²SCAN is typically 20 to 30% too narrow, by our tests."], "caution": "Some of these results are doubtful; see the notes after them.", "structure": {"cell": {"a": 8.023}, "sites": [["Zn", "8c", 0.1483, 0.1483, 0.1483], ["P", "12d", 0.25, 0.5, 0], ["O", "2a", 0, 0, 0], ["N", "24g", 0.1374, 0.1374, 0.4015]], "relaxed_in": "r²SCAN", "starting_structure": "a calculated one from the Materials Project"}, "values": {"host_band_gap_eV": 4.64, "stable_charges": [1, 0, -1, -2], "transition_levels": [{"charges": "+1/0", "above_valence_band_eV": 1.31, "below_conduction_band_eV": 3.32}, {"charges": "0/-1", "above_valence_band_eV": 3.18, "below_conduction_band_eV": 1.45}, {"charges": "-1/-2", "above_valence_band_eV": 3.68, "below_conduction_band_eV": 0.95}], "formation_energy_with_fermi_level_at_valence_band_top_eV": {"+1": 2.52, "0": 3.83, "-1": 7.02, "-2": 10.7, "-3": 16.09}, "formation_energy_with_fermi_level_in_mid_gap_eV": 3.83, "growth_for_these_energies": {"chemical_potentials_from_elements_at_0_K_eV": {"N": -0.78}, "in_equilibrium_with": ["solid Zn₂PN₃ from the Materials Project", "solid Zn₃(PO₄)₂ from the Materials Project", "solid ZnP₂ from the Materials Project"]}, "unpaired_electrons": {"+1": 2, "0": 1, "-1": 0, "-2": 1}, "capture_of_a_carrier": {"charge_before": -1, "captures": "hole", "zero_phonon_line_eV": 3.18, "relaxation_energy_eV": 1.21, "mean_phonon_energy_meV": 56, "huang_rhys_factor": null, "classical_barrier_to_nonradiative_capture_eV": 0.8, "emission_peak_if_radiative_eV": 1.97, "emission_width_at_300_K_eV": 0.69}}, "ground_state": {"method": "r²SCAN", "program": "our DFT code", "energy_above_hull_meV_per_atom": 0, "magnetic_order": "none"}, "notes_on_the_results": {"notes": ["Charges from +1 to −3 were calculated, in a supercell of 92 atoms whose images lie 11.3 Å apart. There, at one mean-value k-point, away from Γ, VASP relaxed 24 defect structures with PBEsol, and then, with r²SCAN, the best at each charge that the defect held. A relaxation stops, often at its first step in the second functional, once it is predicted to gain under 4 meV more in the first or 8 meV in the second, and that gain is counted. One that runs out of steps may have up to 50 meV left. The size correction (after Kumagai and Oba) uses a static permittivity of 8.6.", "Aligned by the mean electrostatic potential, HSE06's valence-band top lies 0.68 eV below r²SCAN's, and its conduction-band bottom 0.44 eV above r²SCAN's, whose gap is 3.53 eV with the supercell's settings. Unless it is said below, a deep level stays put while those edges move, so its depth changes by that edge's shift.", "At a charge of −2, with one unpaired electron and 85% of the atoms' spin on one O and one N, it has 4 Zn at 1.88 to 2.00 Å, and one Zn atom has moved 1.9 Å towards it. At a charge of −1, it has 1 O at 1.51 Å, and one O atom has moved 1.0 Å away from it. At a charge of 0, with one unpaired electron and 70% of the atoms' spin on one N, it has 1 O at 1.38 Å, and one O atom has moved 0.8 Å away from it. At a charge of +1, with two unpaired electrons and 82% of the atoms' spin on one N and one O, it has 1 O at 1.28 Å.", "At a charge of −3 it or the atoms near it can rearrange, but the best such structure that was found misses being stable by 0.76 eV where it comes nearest: it has 4 Zn at 1.86 to 1.95 Å, and one Zn atom has moved 1.4 Å towards it.", "By these energies the crystal can't form from N₂ and O₂ at 1000 K and 1 bar (−1.03 eV for N and −1.10 eV for O), so the growth that needs the least of those gases is taken, whether or not it is the best. From its element at 0 K, whatever else that would form, it costs 0.78 eV less.", "At a charge of −1 the defect can capture a hole from the valence-band top, which frees 3.18 eV. The atoms then move, by 6.2 amu^½ Å in mass-weighted distance, and give 1.21 eV to phonons, so the emission peaks at 1.97 eV. Of that relaxation, 0.25 eV is the correction for the cell's size, mostly for the ions' polarisation beyond it. The motion and its forces are only those within the cell. By the forces that set off that motion, the phonons' mean energy is 56 meV, and so the Huang–Rhys factor is 22. That makes the band 0.61 eV wide at half its height in the cold, and 0.69 eV at 300 K. The two states' parabolas cross 0.80 eV up, which is the classical barrier to capture without light. Any error in HSE06's gap passes into these energies. Stiff modes rule the phonons' mean energy, and far softer ones the atoms' motion, so that Huang–Rhys factor can't be trusted. The hole is taken from its band's edge, though by this method it first traps itself in this crystal, by perhaps 0.27 eV, which would lower the zero-phonon line by as much. In our tests in GaN, this method's emission peaks were 0.15 to 0.9 eV too low.", "The size correction reaches 1.9 eV, so the energy at a charge of −3 is less sure. Each charge's spin was chosen at a k-point that splits degenerate levels, and in PBEsol unless another came close there, so a higher one may be the true one. Only its likeliest places were calculated, so a lower one may have been missed. Only the nearest neighbours are listed, so longer bonds may be left out. HSE06 often makes so wide a gap too narrow, by a few tenths of an eV or, in the widest, by over 2 eV, so levels may lie further from one edge or both than is given, and one just inside the true gap may be missed. The edges' error also passes into the formation energies of charged states, and of those with a shallow or localised carrier."]}, "run_times": {"this_property": ["Our DFT code, r²SCAN single point (23 atoms, 32 k-points): 6 s on 4 vCPUs (Intel Xeon 6975P-C).", "Our DFT code, HSE06 single point with band energies (23 atoms, 3×3×3 k-mesh, bands at 4 k-points): 37 s on 16 vCPUs (AMD EPYC).", "Our DFT code, r²SCAN single point with band energies (23 atoms, 5×5×5 k-mesh, bands at 4 k-points): 12 s on 4 vCPUs (Intel Xeon 6975P-C).", "Our DFT code, r²SCAN DFPT Γ-point phonons, permittivity and Born charges with their ground state (23 atoms, 32 k-points, further k-points of its own for the field's response): 49 s on 16 vCPUs (AMD EPYC).", "pydefect, finite-size charge corrections, 27 runs: 2 to 4 s each on 4 vCPUs, summing to 60 s.", "Its runs, timed or not, include those on the perfect crystal, and any on an element, but not those behind its hull of competing phases."]}}